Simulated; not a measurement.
{"formula": "Pb3SnBr6Cl2", "space_group": "C2/m", "property": "electric field gradients and quadrupole couplings", "method": {"name": "r²SCAN+rVV10", "program": "dft", "known_error": "In our tests on 74 crystals, 83 quadrupole couplings of various elements lay typically 10% from the measured ones, and within 25% four times in five, though small ones can be far off."}, "notes": ["The gradients are for atoms at rest. Vzz is the tensor's principal value of largest size. A coupling is the size of eQVzz/h, for the isotope's tabulated quadrupole moment Q (Stone, IAEA, INDC(NDS)-0833, 2021). A site's number counts its element's sites in the structure's order.", "Spin–orbit coupling is left out, which can move the gradients at and beside Pb and Sn. In our tests it moved some heavy elements' by next to nothing, and Bi's in Bi₂Se₃ by over half.", "We haven't compared a gradient at Pb1 and Pb2 with measurement, so the known error doesn't cover it.", "The remaining notes are on the crystal's structure and ground state.", "Without spin–orbit coupling, the gap in r²SCAN+rVV10 of a halide of Tl or Pb is typically about 10% too narrow.", "With spin–orbit coupling a gap in r²SCAN+rVV10 is usually too narrow, so it needn't be nearer the real one than the gap without."], "caution": "Some of these results are doubtful; see the notes after them.", "values": {"sites": {"Pb1": {"Vzz_1e21_V_per_m2": 6.68, "asymmetry": 0.27}, "Pb2": {"Vzz_1e21_V_per_m2": 8.52, "asymmetry": 0.61}, "Sn": {"Vzz_1e21_V_per_m2": 1.29, "asymmetry": 0.49}, "Br1": {"Vzz_1e21_V_per_m2": -1.97, "asymmetry": 0.71, "isotope": "79Br", "quadrupole_coupling_size_MHz": 14.7, "highest_NQR_line_MHz": 7.95}, "Br2": {"Vzz_1e21_V_per_m2": -18.0, "asymmetry": 0.8, "isotope": "79Br", "quadrupole_coupling_size_MHz": 134, "highest_NQR_line_MHz": 73.9}, "Cl": {"Vzz_1e21_V_per_m2": -7.68, "asymmetry": 0.62, "Vzz_axis": "at 83° to its shortest bond (to Pb)", "isotope": "35Cl", "quadrupole_coupling_size_MHz": 15.2, "highest_NQR_line_MHz": 8.05}}}, "structure": {"cell": {"a": 14.721, "b": 8.697, "c": 6.464, "beta": 93.2}, "sites": [["Pb", "2a", 0, 0, 0], ["Pb", "4f", 0.25, 0.25, 0.5], ["Sn", "2d", 0, 0.5, 0.5], ["Br", "4i", 0.3403, 0, 0.7642], ["Br", "8j", 0.0867, 0.2545, 0.7622], ["Cl", "4i", 0.168, 0, 0.2567]], "relaxed_in": "r²SCAN+rVV10", "starting_structure": "a calculated one from the Alexandria database"}, "ground_state": {"method": "r²SCAN+rVV10", "program": "dft", "energy_above_hull_meV_per_atom": 72, "magnetic_order": "none"}, "notes_on_the_results": {"notes": ["By Löwdin's projections, Cl's p orbital along the axis of Vzz holds 1.94 electrons, and the two across it 1.77 each on average. These counts move charge from anions to cations, so they compare only between sites with like neighbours, and to about 0.03 electron. In our tests an imbalance of under 0.2 electron followed the gradient poorly.", "Where the asymmetry is near 1, Vzz's sign and axis say little."]}, "run_times": {"this_property": ["r²SCAN+rVV10 single point with electric field gradients (12 atoms, 105 k-points): 9 s on 16 vCPUs (Intel Xeon).", "r²SCAN+rVV10 single point (12 atoms, 105 k-points): 14 s on 16 vCPUs (Intel Xeon).", "Together these used 6.1 vCPU-minutes."]}}